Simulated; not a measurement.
{"formula": "Sr3Pd3Zn", "space_group": "Cmcm", "property": "optical response and colour of a metal", "method": {"name": "r²SCAN", "program": "dft", "known_error": "In our tests on 21 metals, its reflectance near 633 nm missed the measured one by 4 percentage points in the median, but by 19 to 28 in copper, TiN and AuAl₂, and in an earlier test by 38 in VN."}, "notes": ["The spectrum is that of independent particles, without local fields or spin–orbit coupling. The free electrons' damping isn't calculated, but taken as 0.1 eV. The transitions between bands are smeared by 0.1 eV, and their lifetimes, which would smooth peaks and dips, are left out.", "A reflectance is a flat surface's at normal incidence, and the colour is that of its mirror reflection in daylight. They and ε are means over polarisations. The film is free-standing and has that mean ε, and the sunlight is AM1.5G. The sphere is far smaller than the wavelength, and a value for a range is a mean over photon energy.", "The lowest plasmon is taken as the first energy at which ε₁ rises through zero with an ε₂ under 2, or under 5 if that zero is sharp. The strongest peak of energy loss can lie far higher."], "caution": "The crystal's structure or ground state is in some doubt; see the notes after the results.", "values": {"unscreened_plasma_energy_of_free_electrons_eV": 3.2, "least_unscreened_plasma_energy_over_polarisations_eV": 2.99, "polarisation_of_plasmon_and_onset": "along a", "lowest_plasmon_eV": 7.1, "interband_onset_eV": null, "reflectance_percent": {"450 nm": 43, "550 nm": 49, "633 nm": 50, "650 nm": 51}, "permittivity_at_633_nm": {"ε1": -3.0, "ε2": 9.7}, "interband_ε2": {"0.5 eV": 57, "0.75 eV": 50, "1 eV": 32, "1.25 eV": 19, "1.5 eV": 13, "2 eV": 9.8, "3 eV": 6.1, "5 eV": 3.3}, "plasmonic_quality_−ε1/ε2_at_633_nm": 0.31, "colour_CIELAB": {"L*": 75, "a*": 0, "b*": 7, "C*": 7}, "sunlight_absorbed_by_an_opaque_piece_percent": 42, "daylight_through_a_10_nm_film_percent": 43, "width_of_hyperbolic_range_eV": 0.0, "absorption_of_a_small_sphere_in_water_um2_per_um3": {"400 to 700 nm": 31, "700 to 1350 nm": 8.0}, "mean_interband_ε2_from_800_to_2500_nm": 33}, "structure": {"cell": {"a": 4.373, "b": 11.117, "c": 14.421}, "sites": [["Sr", "4c", 0, 0.0061, 0.25], ["Sr", "8f", 0, 0.2848, 0.1045], ["Pd", "4c", 0, 0.7028, 0.25], ["Pd", "8f", 0, 0.4289, 0.5824], ["Zn", "4a", 0, 0, 0]], "relaxed_in": "r²SCAN", "starting_structure": "a guess, made by putting other elements into another crystal's structure, and relaxing or resizing it with learned potentials"}, "ground_state": {"method": "r²SCAN", "program": "dft", "energy_above_hull_meV_per_atom": 0, "magnetic_order": "none"}, "notes_on_the_results": {"notes": ["The free electrons' plasma energy is 3.20 eV (3.5 along a, 3.0 along b and 3.1 along c). The plasmon is given for light polarised along a, where the crystal conducts best. With the transitions between bands, the lowest plasmon lies at 7.10 eV, where that polarisation's ε₁ rises through zero and ε₂, with the free electrons' part, is 1.4. By axis, the lowest plasmons are: 7.10 eV along a, 7.28 eV (a zero at 0.53 eV is too damped) along b and 6.76 eV (a zero at 0.59 eV is too damped) along c.", "For light polarised along a, the ε₂ of the transitions between bands is already over 1 at 0.3 eV, the lowest energy that is looked at, so no onset is given. A clear window, in which it stays under 1 just above the plasmon, is looked for only where the plasmon lies under 5 eV.", "At 633 nm, by axis, ε is −3.0 + 10i along a, −0.71 + 9.6i along b and −5.3 + 9.3i along c. Depending on the polarisation, it reflects 50% along a, 43% along b and 56% along c, a contrast of 13 points.", "Between 0.5 and 5 eV, a small sphere of it in water absorbs with its most prominent peak at 4.91 eV, where its cross-section for each volume is 119 μm² per μm³ and ε is −1.6 + 2.8i for the polarisation that absorbs most. The sphere's plasmon needs ε₁ near −3.5 and a small ε₂.", "From 2.53 eV to 4.36 eV, ε₁ is negative for one polarisation and positive for another, and that is the widest of several such stretches. But to count as hyperbolic it has to be larger in size than ε₂ in both, and no such range is 0.05 eV wide. Within that stretch it comes nearest at 3.56 eV, where ε is −1.9 + 7.4i along a, 1.7 + 6.5i along b and −1.3 + 6.1i along c.", "The remaining notes are on the crystal's structure and ground state.", "Learned potentials relaxed some other structures of this formula and put them higher, and DFT didn't calculate them, so one may still be lower."]}, "run_times": {"this_property": ["r²SCAN single point with independent-particle optics (14 atoms, 160 k-points, 40-point k-mesh for the optics, 255 bands, k·p interpolation between the k-points): 4.2 min on 4 vCPUs (AMD EPYC)."]}}